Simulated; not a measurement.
{"formula": "CaPt5Ga2", "space_group": "Immm", "property": "plasma frequency and Fermi velocity", "method": {"name": "r²SCAN", "program": "The DFT code and BoltzTraP2 26.3.1", "known_error": "In our tests on 28 metals, its plasma frequencies missed the measured ones by 13% in the median and were mostly too high, most of all in the magnets Fe and FeSn, at 1.7 and 2.6 times the measured."}, "notes": ["BoltzTraP2 interpolated the bands from 268 irreducible k-points. The sums over the Fermi surface are at 300 K, without spin–orbit coupling. The plasma frequency is Drude's, unscreened. All electrons are taken to have one mean free path λ, which isn't calculated. Correlations that make electrons heavier are left out."], "values": {"plasma_frequency_eV": 4.76, "rms_fermi_velocity_1e5_m_per_s": 7.04, "resistivity_times_mean_free_path_1e-16_ohm_m2": 16.1, "lowest_plasma_frequency_eV": 3.54, "highest_plasma_frequency_eV": 5.59, "resistivity_times_mean_free_path_along_best_axis_1e-16_ohm_m2": 12.2, "resistivity_times_mean_free_path_along_worst_axis_1e-16_ohm_m2": 26.2}, "structure": {"cell": {"a": 3.87, "b": 7.168, "c": 9.957}, "sites": [["Ca", "2a", 0, 0, 0], ["Pt", "2d", 0.5, 0, 0.5], ["Pt", "8l", 0, 0.1975, 0.3565], ["Ga", "4j", 0.5, 0, 0.252]], "relaxed_in": "r²SCAN", "starting_structure": "a calculated one from the Alexandria database"}, "ground_state": {"method": "r²SCAN", "program": "dft", "energy_above_hull_meV_per_atom": 37, "magnetic_order": "none"}, "notes_on_the_results": {"notes": ["The plasma frequency is 5.59 eV along b, 4.92 along a and 3.54 along c, with a root mean square of 4.76. On their own k-mesh, these sums have 0.30 states per eV and atom at the Fermi level.", "The resistivity times λ is 12.2 × 10⁻¹⁶ Ω m² along b, 15.2 along a and 26.2 along c, with a harmonic mean of 16.1."]}, "run_times": {"this_property": ["r²SCAN single point with band energies (8 atoms, 320 k-points, bands at 98 k-points): 19 s on 4 vCPUs (AMD EPYC).", "r²SCAN single point with band energies, 2 runs (8 atoms, 320 k-points): 14 s (bands at 268 k-points) and 14 s (bands at 320 k-points) on 16 vCPUs (AMD EPYC).", "BoltzTraP2, band interpolation and Boltzmann transport, 2 runs (8 atoms, 5 bands): 13 s (98 irreducible k-points) and 16 s (268 irreducible k-points) on 4 vCPUs (AMD EPYC).", "Together these used 11 vCPU-minutes."]}}